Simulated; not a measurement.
{"formula": "SmMo6S8", "space_group": "R-3", "property": "Bader charges", "method": {"name": "r²SCAN, with Bader's analysis of the density", "program": "our DFT code", "known_error": "In our tests on ten compounds of lanthanides with 4f in the core, our DFT code's charge on the lanthanide was 0.03 to 0.08 e higher than VASP's, and no other element's differed by more."}, "notes": ["Sites are numbered by element in the order of the structure's list, and are given only where an element's atoms differ by 0.05 e or more.", "A Bader charge is not an oxidation state: in a salt it's usually smaller, and in an alloy it also counts how the atoms share the space.", "Our own script averages the atoms' charges, and gives any maximum of the density on a bond between two like atoms of a non-metal or metalloid to those atoms.", "Electrons between the atoms, as in an electride, count as an atom's unless the density has a maximum there.", "The remaining notes are on the crystal's structure and ground state.", "Sm is calculated as trivalent, with its 4f electrons held in the core, so their moment and levels are left out. Its PAW file is pslibrary's, regenerated with an added f projector that was set by agreement with VASP."], "values": {"mean_charges_e": {"Sm": 2.0, "Mo": 0.98, "S": -0.99}, "charges_of_unlike_sites_e": {"S1": -0.94, "S2": -1.0}, "mean_basin_volumes_Å3": {"Sm": 18.4, "Mo": 13.2, "S": 22.3}}, "structure": {"cell": {"a": 9.147, "c": 11.426}, "sites": [["Sm", "3a", 0, 0, 0], ["Mo", "18f", 0.0168, 0.1749, 0.4033], ["S", "6c", 0, 0, 0.2412], ["S", "18f", 0.0001, 0.6232, 0.7492]], "relaxed_in": "r²SCAN", "starting_structure": "a calculated one from the Materials Project"}, "ground_state": {"method": "r²SCAN", "program": "our DFT code", "energy_above_hull_meV_per_atom": 0, "magnetic_order_without_4f_moments": "none"}, "notes_on_the_results": {"notes": ["The remaining notes are on the crystal's structure and ground state.", "The ground state's Fermi level lies about 0.2 eV below a gap of about 1.0 eV, with 1 hole between them for every 15 atoms."]}, "run_times": {"this_property": ["Our DFT code, r²SCAN single point with Bader charges (15 atoms, 432 k-points): 15 s on 16 vCPUs (AMD EPYC)."]}}